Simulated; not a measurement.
{"formula": "Fe3Co5", "space_group": "R-3m", "property": "orbital make-up of the electronic states", "method": {"name": "r²SCAN, with Löwdin's projections of the states", "program": "our DFT code", "known_error": "In our tests on 61 crystals, our DFT code and VASP agreed within 0.05 eV on a centre and 1 point on a share nine times in ten, but another choice of orbitals often changes a share by 10 to 60% of itself, and typically moves a centre by 0.1 eV, or by 0.3 for an early metal's d and 0.7 for a metal's p."}, "notes": ["Our DFT code projects the states on free atoms' orbitals, made orthogonal by Löwdin's method, and our own script averages over energy, so counts and shares are approximate.", "A shell's centre is the mean energy of the middle 80% of its filled states, over all its element's atoms, and its marks are the means around their 10% and 90% points. Its count includes its share of the bonds, so a formally empty shell has one too.", "Energies are from the Fermi level, and states are counted down to −12 eV. A shell may have gaps between its marks, so its centre is a mean and needn't be a level. Weight in a distant band can pull a mark far out, and the centre too.", "Densities of states are of both spins, and are converged to about 5%, except beside narrow peaks and in dips. Those at the Fermi level are averaged over about 0.1 eV, so beside a steep edge they take in its tail.", "The rest of the states lies in shells that aren't named, such as most elements' outer s, or in no orbital, as between the atoms. Most metals' empty p shells aren't projected on, so their neighbours' counts and shares take in part of that weight.", "The remaining notes are on the crystal's structure and ground state.", "r²SCAN puts the magnetic metals Cr, Fe and Co too low in energy beside many of their compounds, so one that has been made can seem unstable, most of all where that element is among its competing phases.", "r²SCAN can give a metal moments that are too large, or that the real one lacks, and can choose the wrong order."], "structure": {"cell": {"a": 3.997, "c": 19.585}, "sites": [["Fe", "3a", 0, 0, 0], ["Fe", "6c", 0, 0, 0.2496], ["Co", "3b", 0, 0, 0.5], ["Co", "6c", 0, 0, 0.1248], ["Co", "6c", 0, 0, 0.3751]], "relaxed_in": "r²SCAN", "starting_structure": "a calculated one from the Alexandria database"}, "values": {"filled_shells": {"Fe 3d": {"electrons_per_atom": 6.7, "centre_eV": -3.41, "lower_mark_eV": -5.5, "upper_mark_eV": -1.7}, "Co 3d": {"electrons_per_atom": 7.7, "centre_eV": -3.11, "lower_mark_eV": -5.2, "upper_mark_eV": -1.5}}, "states_at_the_fermi_level_per_eV_per_atom": 0.74, "mean_states_per_eV_per_atom_in_ranges_from_the_fermi_level": {"−1.5 to 0 eV": 0.43, "−0.3 to 0 eV": 0.61, "0 to 0.3 eV": 0.84, "0 to 1.5 eV": 1.13}, "shares_at_the_fermi_level_percent": {"Co 3d": 59, "Fe 3d": 27, "the rest": 14}, "states_at_the_fermi_level_per_eV_per_atom_of_its_element": {"Fe 3d": 0.54, "Co 3d": 0.7}}, "ground_state": {"method": "r²SCAN", "program": "our DFT code", "energy_above_hull_meV_per_atom": 19, "magnetic_order": "ferromagnetic"}, "notes_on_the_results": {"notes": ["Within 1.5 eV of the Fermi level the density of states, per eV and atom and averaged over about 0.1 eV, is highest (2.02) at +1.35 eV. Within 1.5 eV of the Fermi level it is lowest (0.16) at −0.65 eV."]}, "run_times": {"this_property": ["Our DFT code, r²SCAN single point with density of states (8 atoms, 10×10×10 k-mesh, 19×19×19 k-mesh for the density of states, spin-polarised): 50 s on 16 vCPUs (AMD EPYC)."]}}